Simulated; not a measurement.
{"formula": "MnZn", "space_group": "Pm-3m", "property": "optical response and colour of a metal", "method": {"name": "r²SCAN", "program": "dft", "known_error": "In our tests on 21 metals, its reflectance near 633 nm missed the measured one by 4 percentage points in the median, but by 19 to 28 in copper, TiN and AuAl₂, and in an earlier test by 38 in VN."}, "notes": ["The spectrum is that of independent particles, without local fields or spin–orbit coupling. The free electrons' damping isn't calculated, but taken as 0.1 eV. The transitions between bands are smeared by 0.1 eV, and their lifetimes, which would smooth peaks and dips, are left out.", "A reflectance is a flat surface's at normal incidence, and the colour is that of its mirror reflection in daylight. They and ε are means over polarisations. The film is free-standing and has that mean ε, and the sunlight is AM1.5G. The sphere is far smaller than the wavelength, and a value for a range is a mean over photon energy. The dip is the lowest clear local minimum from 390 to 750 nm, and its place is only rough.", "These are the figures of the magnetic order that is given, and can change much with that order. The plasma energy and colour can be far off if the moments are false.", "The lowest plasmon is taken as the first energy at which ε₁ rises through zero with an ε₂ under 2, or under 5 if that zero is sharp. The strongest peak of energy loss can lie far higher. Over 8 eV ε₁ often grazes zero, so the plasmon can be many eV wide, and another zero could have counted. Its energy hasn't been tested against measurement.", "The remaining notes are on the crystal's structure and ground state.", "r²SCAN can give a metal moments that are too large, or that the real one lacks, and can choose the wrong order.", "r²SCAN's large moments on Mn made several metals' volumes over 5% too large in our tests."], "caution": "The crystal's structure or ground state is in some doubt; see the notes after the results.", "values": {"unscreened_plasma_energy_of_free_electrons_eV": 4.2, "lowest_plasmon_eV": 14.04, "interband_onset_eV": null, "reflectance_percent": {"450 nm": 31, "550 nm": 40, "633 nm": 54, "650 nm": 57}, "permittivity_at_633_nm": {"ε1": -4.1, "ε2": 13}, "dip_in_reflectance": {"wavelength_nm": 470, "reflectance_percent": 31}, "interband_ε2": {"0.5 eV": 21, "0.75 eV": 15, "1 eV": 13, "1.25 eV": 13, "1.5 eV": 33, "2 eV": 12, "3 eV": 9.1, "5 eV": 14}, "plasmonic_quality_−ε1/ε2_at_633_nm": 0.31, "colour_CIELAB": {"L*": 70, "a*": 10, "b*": 12, "C*": 16}, "sunlight_absorbed_by_an_opaque_piece_percent": 49, "daylight_through_a_10_nm_film_percent": 42, "absorption_of_a_small_sphere_in_water_um2_per_um3": {"400 to 700 nm": 16, "700 to 1350 nm": 5.4}, "mean_interband_ε2_from_800_to_2500_nm": 17}, "structure": {"cell": {"a": 3.043}, "sites": [["Mn", "1a", 0, 0, 0], ["Zn", "1b", 0.5, 0.5, 0.5]], "relaxed_in": "r²SCAN", "starting_structure": "a measured one from the Crystallography Open Database"}, "ground_state": {"method": "r²SCAN", "program": "dft", "energy_above_hull_meV_per_atom": 0, "magnetic_order": "antiferromagnetic"}, "notes_on_the_results": {"notes": ["The mean ε₁ first rises through zero at 1.01 eV, but with an ε₂ of 14 that is too damped to count as a plasmon. The lowest zero that is sharp, or has little loss, is the plasmon at 14.04 eV.", "Up to 8 eV, the mean ε₂ of the transitions between bands has local peaks of 36 at 1.6 eV, 22 at 3.4 eV and 14 at 5.0 eV. It is already over 1 at 0.3 eV, the lowest energy that is looked at, so no onset is given. A clear window, in which it stays under 1 just above the plasmon, is looked for only where the plasmon lies under 5 eV.", "Between 0.5 and 5 eV, a small sphere of it in water absorbs with its most prominent peak at 2.24 eV, where its cross-section for each volume is 23 μm² per μm³ and ε is 0.20 + 9.2i. By 5 eV that cross-section has risen further, to 35. The sphere's plasmon needs ε₁ near −3.5 and a small ε₂.", "The remaining notes are on the crystal's structure and ground state.", "Learned potentials relaxed some other structures of this formula and put them higher, and DFT didn't calculate them, so one may still be lower."]}, "run_times": {"this_property": ["r²SCAN single point with independent-particle optics (4 atoms, 16×16×16 k-mesh, 29 empty bands, spin-polarised): 2.1 min on 4 vCPUs (AMD EPYC)."]}}